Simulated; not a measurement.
{"material": "amorphous SiO₂/largely crystalline HfO₂ with an oxide layer of 75% V and 25% Nb", "family": "dipole layers between amorphous silica and largely crystalline hafnia", "design": {"dopant": "V", "codopant": "Nb", "share": 25}, "added_cations_1e14_per_cm2": {"Nb": 1.81, "V": 5.44}, "method": "Learned potentials made this structure. NEP89 quenched the two films, and PET-MAD relaxed them, and then, with every mass set to 25 u, melted the middle of the stack at 5000 K, held it at 3200 K for 4.5 ps, cooled it to 1400 K in 9 ps and then to 100 K, and relaxed it. r²SCAN at 500 eV (PAW, Γ point, dipole correction) then relaxed it for up to 12 steps, towards 0.12 eV/Å. Atoms tagged 0 stayed where the potentials put them, and those tagged 2 moved as one body. The undoped stacks' and crystalline oxides' values were calculated beforehand in the DFT code, with the same PAW files. A threshold shift is the vacuum step of a blank, which is the same stack with a layer of HfO₂, less this stack's.", "check_against_measurements": "This method missed its check: for six elements, differences between mean shifts were 0.32 V off, where 0.25 was allowed and predicting no change gives 0.44. That supports a large change's direction, and not its size. The other quantities are unchecked. No measured shift was compared for Nb. No measured shift was compared for V.", "limits": "There is no silicon channel, gate metal or fixed charge, and the layer was put at the interface by hand. The potentials have no explicit long-range electrostatics. PET-MAD's energies favour large dipoles more than r²SCAN's do, so it probably exaggerates differences between layers. The slab's free faces can set its gap. The melt's height is fixed by an assumed volume for each oxide, which the added thickness mostly repeats.", "note": "This is one small glass. Its step scatters from glass to glass by 0.6 to 1.2 V, depending on the layer, so only the mean of many is a prediction. A state's shares are as the DFT code divides it among the atoms, and another division would give other shares.", "zero_of_the_shifts": "The blank only adds HfO₂ to HfO₂, which should shift nothing, yet its vacuum step lies 0.26 ± 0.05 V from that of the stack with no layer, for an unknown cause. So the zero of these shifts is unsure by about that much, and those from the blank were mostly more negative than the measured ones.", "threshold_shift_of_all_cells_V": {"mean": -0.271, "standard_error": 0.072, "cells": 125, "mean_from_the_stack_with_no_layer": -0.012}, "r2SCAN": {"vacuum_step_hafnia_less_silica_eV": -1.332, "slab_gap_eV": 1.761, "highest_filled_state_shares": {"O": 0.95, "Si": 0.0, "Hf": 0.05, "V": 0.0, "Nb": 0.0}, "lowest_empty_state_shares": {"O": 0.23, "Si": 0.0, "Hf": 0.03, "V": 0.74, "Nb": 0.0}, "threshold_shift_V": -0.612, "largest_force_left_eV_per_angstrom": 0.066, "dopants": {"Nb": {"effective_coordination_number": 5.17, "oxygen_bond_angstrom": 1.934, "share_of_its_oxygens_on_Si": 0.2, "share_of_its_oxygens_on_Hf": 0.4}, "V": {"effective_coordination_number": 3.97, "oxygen_bond_angstrom": 1.72, "share_of_its_oxygens_on_Si": 0.26, "share_of_its_oxygens_on_Hf": 0.43}}, "Si_O_Si_bridges": 43, "oxygens_on_one_Si": 10, "O_O_bonds": 0}, "structure_from_the_learned_potentials": {"cell_angstrom": [10.5, 10.5, 30.0], "elements": "O O O O O Si Si O Si Si Si Si O O O O O O Si O O O Si O Si Si O Si Si O O O O O O Si O O O O Si O O O O Si Si Si O O O Si Si Si O O O O O O O Si O O O Si O O Si Si O O Hf Hf O Hf Hf O Hf O O O O O Hf O O O O Hf O O Hf Hf Hf Hf Hf O Hf O O Hf Hf O O O O O O O O Hf O O Hf O Hf O O O O O Hf O O Hf O O O O O Hf O O O O Hf O Hf O O O Hf O V V O O O O Nb O O O V O O V O O O O O V O O O Nb V O O O", "tags": "1110001010101101001111000100110001011100111010110101001111011100011100002121211222111211111221211111222121112222222222212111111221222111211212221111111111111111111111111111", "positions_angstrom": [[9.927, 9.619, 10.222], [1.228, 9.529, 12.375], [9.251, 8.669, 12.443], [3.056, 2.138, 5.311], [9.836, 2.84, 7.604], [6.588, 8.017, 8.56], [9.207, 7.064, 12.05], [6.633, 6.939, 7.356], [2.89, 8.217, 9.38], [5.746, 5.693, 6.868], [4.957, 3.734, 11.282], [9.728, 3.36, 6.049], [10.238, 8.113, 8.19], [2.422, 3.253, 13.867], [7.892, 8.933, 8.406], [2.15, 1.316, 11.7], [4.562, 0.267, 6.478], [6.863, 2.815, 7.544], [6.318, 6.663, 11.45], [0.742, 3.425, 11.812], [5.403, 2.788, 12.526], [6.512, 7.26, 9.964], [1.737, 2.535, 6.144], [1.404, 1.349, 7.221], [3.181, 6.99, 6.724], [0.226, 7.022, 9.312], [0.522, 5.616, 8.553], [4.098, 9.515, 7.345], [10.21, 9.808, 11.798], [3.925, 10.049, 12.437], [2.936, 9.624, 8.496], [5.341, 8.984, 8.234], [10.031, 4.957, 6.174], [10.065, 0.934, 12.021], [1.696, 6.51, 6.322], [0.677, 1.89, 11.284], [3.883, 8.218, 10.626], [3.223, 7.794, 13.262], [3.284, 7.019, 8.358], [5.412, 4.876, 8.23], [2.424, 0.096, 12.727], [0.517, 1.812, 9.695], [5.523, 5.252, 11.417], [1.871, 3.975, 6.913], [3.342, 3.797, 11.343], [6.883, 3.196, 5.949], [2.588, 6.506, 13.94], [2.152, 3.978, 12.417], [3.531, 8.483, 6.222], [2.088, 5.542, 12.753], [0.426, 2.668, 5.189], [4.19, 8.473, 12.18], [5.512, 3.273, 8.344], [0.095, 1.511, 8.176], [9.693, 6.777, 10.525], [7.739, 6.427, 12.138], [1.49, 7.75, 10.009], [10.055, 6.289, 13.162], [6.562, 4.777, 5.819], [4.272, 10.33, 16.156], [6.084, 0.44, 14.314], [9.379, 9.396, 8.72], [9.449, 0.382, 8.078], [4.343, 6.039, 6.144], [8.344, 2.953, 5.341], [5.907, 0.01, 15.874], [5.454, 2.983, 9.926], [5.641, 7.817, 12.38], [0.892, 5.282, 7.014], [4.426, 1.811, 6.102], [4.299, 2.592, 7.525], [5.72, 2.302, 5.254], [7.446, 1.831, 24.381], [9.015, 0.091, 19.178], [2.193, 0.688, 24.801], [0.27, 8.446, 20.637], [3.945, 1.838, 24.381], [5.666, 9.568, 21.128], [8.115, 8.436, 17.322], [2.19, 5.941, 24.809], [0.442, 3.091, 22.802], [9.193, 8.381, 24.75], [3.77, 6.542, 19.538], [3.778, 7.686, 16.796], [3.96, 2.709, 20.744], [5.698, 0.687, 24.804], [1.246, 2.178, 16.236], [0.44, 10.464, 19.866], [2.057, 9.67, 17.563], [7.492, 2.857, 20.684], [8.896, 4.365, 20.888], [0.44, 5.616, 22.994], [3.94, 7.091, 24.378], [2.255, 5.134, 19.392], [9.193, 9.749, 23.272], [5.445, 2.928, 17.481], [7.514, 8.091, 20.694], [5.725, 1.566, 21.114], [9.312, 5.842, 19.627], [8.994, 9.565, 21.16], [9.19, 5.939, 24.811], [0.442, 1.834, 24.382], [5.694, 9.752, 23.276], [4.66, 1.423, 18.936], [5.692, 5.943, 24.808], [9.656, 4.849, 17.917], [2.486, 4.299, 21.163], [8.989, 10.106, 17.249], [7.445, 0.366, 22.983], [5.692, 3.129, 24.756], [9.194, 3.126, 24.764], [2.192, 9.755, 23.272], [2.19, 8.382, 24.744], [0.442, 8.342, 22.792], [7.443, 7.088, 24.381], [0.442, 0.369, 22.986], [9.192, 4.498, 23.289], [7.452, 3.089, 22.802], [5.689, 8.384, 24.75], [9.408, 8.232, 19.017], [3.944, 8.343, 22.792], [6.748, 3.747, 18.87], [0.57, 1.944, 20.384], [5.727, 4.234, 21.159], [7.91, 2.528, 13.602], [4.077, 8.211, 20.68], [9.171, 7.036, 21.246], [7.448, 8.338, 22.794], [3.942, 5.615, 22.995], [3.835, 2.597, 16.144], [3.946, 0.369, 22.988], [5.693, 4.503, 23.286], [2.195, 3.129, 24.756], [1.145, 3.439, 18.982], [7.261, 1.254, 19.3], [0.809, 6.492, 19.804], [0.441, 7.09, 24.378], [0.33, 4.497, 15.665], [5.637, 5.467, 19.53], [9.192, 0.682, 24.802], [7.106, 9.39, 19.106], [7.445, 5.615, 22.995], [2.19, 4.502, 23.285], [3.945, 3.091, 22.799], [2.539, 2.132, 15.181], [3.804, 5.99, 16.557], [3.754, 5.732, 14.826], [7.067, 0.725, 11.758], [6.302, 3.616, 15.709], [5.184, 5.347, 17.317], [10.406, 3.27, 17.308], [5.777, 6.997, 20.937], [9.869, 1.878, 18.483], [6.573, 9.089, 16.221], [7.847, 3.504, 15.083], [8.371, 5.054, 14.791], [9.25, 7.257, 16.156], [3.587, 9.338, 17.407], [1.416, 6.933, 14.953], [6.296, 1.232, 16.841], [8.851, 2.747, 16.238], [7.431, 6.545, 19.072], [2.228, 8.878, 21.059], [5.81, 0.376, 19.727], [9.137, 1.705, 20.916], [2.405, 0.611, 14.272], [4.413, 9.395, 18.998], [10.162, 6.084, 15.058], [6.572, 1.541, 13.011], [2.432, 1.534, 20.897], [2.465, 5.322, 17.286], [4.075, 3.909, 19.063]]}, "structure_after_r2SCAN": {"cell_angstrom": [10.5, 10.5, 30.0], "elements": "O O O O O Si Si O Si Si Si Si O O O O O O Si O O O Si O Si Si O Si Si O O O O O O Si O O O O Si O O O O Si Si Si O O O Si Si Si O O O O O O O Si O O O Si O O Si Si O O Hf Hf O Hf Hf O Hf O O O O O Hf O O O O Hf O O Hf Hf Hf Hf Hf O Hf O O Hf Hf O O O O O O O O Hf O O Hf O Hf O O O O O Hf O O Hf O O O O O Hf O O O O Hf O Hf O O O Hf O V V O O O O Nb O O O V O O V O O O O O V O O O Nb V O O O", "tags": "1110001010101101001111000100110001011100111010110101001111011100011100002121211222111211111221211111222121112222222222212111111221222111211212221111111111111111111111111111", "positions_angstrom": [[9.934, 9.62, 10.215], [1.232, 9.524, 12.366], [9.25, 8.681, 12.437], [3.056, 2.138, 5.311], [9.836, 2.84, 7.604], [6.588, 8.017, 8.56], [9.218, 7.075, 12.062], [6.633, 6.939, 7.356], [2.885, 8.213, 9.38], [5.746, 5.693, 6.868], [4.997, 3.69, 11.296], [9.728, 3.36, 6.049], [10.234, 8.11, 8.189], [2.448, 3.214, 13.884], [7.892, 8.933, 8.406], [2.164, 1.302, 11.692], [4.562, 0.267, 6.478], [6.863, 2.815, 7.544], [6.33, 6.638, 11.448], [0.773, 3.414, 11.817], [5.461, 2.724, 12.522], [6.51, 7.261, 9.969], [1.737, 2.535, 6.144], [1.404, 1.349, 7.221], [3.181, 6.99, 6.724], [0.219, 7.021, 9.312], [0.522, 5.616, 8.553], [4.098, 9.515, 7.345], [10.215, 9.81, 11.791], [3.929, 10.008, 12.396], [2.936, 9.624, 8.496], [5.341, 8.984, 8.234], [10.031, 4.957, 6.174], [10.075, 0.936, 12.01], [1.696, 6.51, 6.322], [0.694, 1.885, 11.278], [3.868, 8.165, 10.631], [3.197, 7.781, 13.296], [3.284, 7.019, 8.358], [5.412, 4.876, 8.23], [2.442, 0.075, 12.71], [0.533, 1.817, 9.689], [5.582, 5.2, 11.415], [1.871, 3.975, 6.913], [3.385, 3.778, 11.383], [6.883, 3.196, 5.949], [2.591, 6.474, 13.977], [2.181, 3.952, 12.44], [3.531, 8.483, 6.222], [2.089, 5.512, 12.788], [0.426, 2.668, 5.189], [4.169, 8.421, 12.186], [5.512, 3.273, 8.344], [0.095, 1.511, 8.176], [9.696, 6.778, 10.534], [7.75, 6.441, 12.149], [1.483, 7.75, 10.002], [10.079, 6.324, 13.18], [6.562, 4.777, 5.819], [4.197, 10.294, 16.293], [5.899, 0.347, 14.364], [9.378, 9.396, 8.717], [9.449, 0.382, 8.078], [4.343, 6.039, 6.144], [8.344, 2.953, 5.341], [5.834, -0.064, 15.943], [5.462, 2.958, 9.921], [5.608, 7.747, 12.394], [0.892, 5.282, 7.014], [4.426, 1.811, 6.102], [4.299, 2.592, 7.525], [5.72, 2.302, 5.254], [7.514, 1.77, 24.415], [9.086, -0.006, 19.154], [2.261, 0.627, 24.834], [0.334, 8.369, 20.658], [4.013, 1.777, 24.414], [5.736, 9.503, 21.162], [8.082, 8.334, 17.344], [2.258, 5.881, 24.842], [0.511, 3.03, 22.836], [9.261, 8.32, 24.784], [3.828, 6.478, 19.584], [3.959, 7.581, 16.834], [4.026, 2.647, 20.783], [5.766, 0.627, 24.838], [1.354, 2.096, 16.263], [0.505, 10.366, 19.874], [2.047, 9.33, 17.687], [7.574, 2.784, 20.727], [8.935, 4.322, 20.91], [0.509, 5.556, 23.028], [4.009, 7.031, 24.412], [2.322, 5.079, 19.422], [9.262, 9.688, 23.305], [5.519, 2.876, 17.518], [7.574, 8.035, 20.738], [5.797, 1.489, 21.163], [9.351, 5.788, 19.643], [9.053, 9.507, 21.176], [9.259, 5.879, 24.845], [0.51, 1.773, 24.415], [5.763, 9.692, 23.309], [4.734, 1.363, 18.98], [5.761, 5.883, 24.841], [9.65, 4.722, 17.958], [2.55, 4.243, 21.184], [8.992, 9.978, 17.234], [7.514, 0.305, 23.017], [5.761, 3.069, 24.789], [9.262, 3.065, 24.797], [2.26, 9.694, 23.306], [2.258, 8.322, 24.778], [0.51, 8.282, 22.825], [7.512, 7.028, 24.414], [0.51, 0.309, 23.019], [9.261, 4.438, 23.322], [7.521, 3.028, 22.836], [5.757, 8.323, 24.784], [9.431, 8.168, 19.036], [4.012, 8.283, 22.826], [6.809, 3.66, 18.915], [0.646, 1.846, 20.363], [5.782, 4.166, 21.189], [7.908, 2.202, 13.658], [4.141, 8.137, 20.731], [9.23, 6.971, 21.265], [7.516, 8.277, 22.828], [4.01, 5.555, 23.029], [3.939, 2.572, 16.116], [4.015, 0.309, 23.022], [5.761, 4.443, 23.32], [2.263, 3.068, 24.789], [1.228, 3.373, 18.974], [7.348, 1.174, 19.348], [0.853, 6.421, 19.798], [0.509, 7.03, 24.411], [0.397, 4.435, 15.729], [5.697, 5.401, 19.573], [9.26, 0.622, 24.835], [7.137, 9.316, 19.128], [7.513, 5.555, 23.028], [2.258, 4.441, 23.318], [4.013, 3.03, 22.832], [2.624, 2.085, 15.189], [3.899, 5.893, 16.556], [3.787, 5.692, 14.819], [6.954, 0.488, 11.82], [6.436, 3.539, 15.76], [5.265, 5.227, 17.333], [10.493, 3.21, 17.334], [5.844, 6.928, 20.973], [9.968, 1.764, 18.474], [6.52, 9.017, 16.271], [7.937, 3.298, 15.064], [8.528, 4.802, 14.633], [9.164, 7.088, 16.164], [3.604, 9.186, 17.494], [1.416, 6.855, 15.008], [6.312, 1.154, 16.868], [8.977, 2.606, 16.208], [7.476, 6.485, 19.08], [2.288, 8.778, 21.085], [5.883, 0.314, 19.766], [9.233, 1.667, 20.94], [2.478, 0.58, 14.258], [4.449, 9.332, 19.055], [10.159, 5.993, 15.064], [6.494, 1.371, 13.042], [2.501, 1.472, 20.917], [2.55, 5.278, 17.307], [4.138, 3.846, 19.094]]}, "run_times": ["melt and quench of 2 cells with the learned potential PET-MAD, 64 runs (172 atoms): 3,737 to 7,446 s each on 4 vCPUs (AMD EPYC, Intel Xeon).", "r²SCAN relaxation, 128 runs (172 atoms): 113 to 1,363 s each on 16 vCPUs (AMD EPYC, Intel Xeon).", "HSE06 single point, 4 runs (172 atoms): 660 to 1,230 s each on 16 vCPUs (AMD EPYC, Intel Xeon)."]}